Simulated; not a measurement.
{"material": "amorphous Ti₀.₉Ga₀.₁O₁.₉₅ on GaN", "family": "amorphous insulators on GaN and silicon carbide", "design": {"channel": "GaN", "host": "Ti", "guest": "Ga", "share": 0.1, "nitrogen": 0}, "what": "one periodic stack of amorphous Ti₀.₉Ga₀.₁O₁.₉₅ and GaN(0001), with two interfaces", "formula": "Ga124Ti34H18N120O83", "method": "Quenched from the melt with the learned potential PET-MAD, and partly relaxed in r²SCAN with the channel's inner planes held. The barriers use this stack's line-up, HSE06 edges for the channel, and dielectric-dependent PBE0 edges for the vibrating glass. The channel is two mirrored halves, whose backs are capped with hydrogen and face each other across a gap.", "check_against_measurements": {"summary": "Barriers for holes were compared with 18 photoemission values from three groups, mostly of simple oxides on GaN. A change of insulator within one group's values was 0.63 eV off, against 1.03 eV for predicting no change, but among the metal oxides alone it was hardly better than predicting no change. Barriers for electrons failed the same check (1.6 eV off, no better than no change), and oxynitrides, the interface's own dipole and the other properties are unchecked.", "properties": {"barrier for holes": {"bar": "missed, with an error in a change of 0.63 eV, where 0.5 was allowed and predicting no change gives 1.03", "least_change_taken_as_resolved": "0.65 eV"}}, "failed": {"barrier for electrons": "an error in a change of 1.63 eV, against a bar of 0.50 and 1.60 for predicting no change"}}, "known_limit": "Against 12 measured cases on GaN and SiC, ten of this method's conduction edges were within about 0.8 eV, as often high as low. MgO's was about 3 eV too low, and that of an oxide of Al and Ti 1.5 eV too high. So a change in the barrier for electrons between insulators was no better than predicting none.", "caveats": ["By our own rule, a cell is partly crystallised if its cations' strongest Bragg peak is over half a perfect crystal's. Glassy ones have 0.15 to 0.4 of it, and some lie between.", "The hybrid's gaps of these glasses can miss those of real films by about 2 eV either way. Silica's is 9.9 eV against a measured 8.9 (Afanas'ev and Stesmans, 2000), and MgO's barriers on GaN are 2.3 eV for holes and 0.1 for electrons, against a measured 1.2 and 2.8 (Supardan and colleagues, 2019)."], "against_photoemission": "This very pair wasn't compared. In the check's TiO₂ on GaN, the insulator's conduction edge over the channel's valence edge is 0.53 eV above one group's measured value, and the barrier for holes is 0.34 eV above one group's measured value. This design may miss by another amount.", "quench_ps": 13.8, "partly_crystallised": false, "strongest_bragg_peak_of_the_cations": 0.264, "barriers_ev": {"electrons": 0.973, "holes": 0.643}, "r2scan_gap_at_one_k_point_ev": 2.213, "largest_force_left_ev_angstrom": 0.097, "structure_from_learned_potential": {"lattice_angstrom": [[9.567, 5.524, 0.0], [-9.567, 5.524, 0.0], [0.0, 0.0, 46.15]], "sites_fractional": [["Ga", 0.002, 0.4959, 0.6079], ["Ga", 0.1658, 0.8296, 0.6085], ["Ga", 0.9994, 0.9977, 0.6063], ["Ga", 0.1649, 0.3273, 0.6079], ["Ga", 0.3345, 0.6619, 0.6105], ["Ga", 0.3358, 0.1661, 0.6058], ["Ga", 0.5014, 0.4986, 0.6108], ["Ga", 0.6661, 0.8307, 0.6049], ["Ga", 0.4981, 0.9939, 0.6077], ["Ga", 0.6657, 0.3313, 0.6061], ["Ga", 0.8326, 0.6652, 0.6072], ["Ga", 0.8357, 0.1649, 0.6085], ["N", 0.1694, 0.6636, 0.5953], ["N", 0.3328, 0.9966, 0.5944], ["N", 0.167, 0.1634, 0.5932], ["N", 0.3337, 0.4957, 0.5958], ["N", 0.4968, 0.8272, 0.5933], ["N", 0.5002, 0.3355, 0.5933], ["N", 0.6637, 0.6618, 0.5938], ["N", 0.8328, 0.9986, 0.5933], ["N", 0.6668, 0.1624, 0.5949], ["N", 0.8361, 0.4988, 0.5947], ["N", 0.9999, 0.8305, 0.5939], ["N", 0.0002, 0.3297, 0.5934], ["Ga", 0.1678, 0.6662, 0.5524], ["Ga", 0.3332, 0.9992, 0.5517], ["Ga", 0.1667, 0.1668, 0.5513], ["Ga", 0.334, 0.4999, 0.5527], ["Ga", 0.4987, 0.8319, 0.5515], ["Ga", 0.4998, 0.3347, 0.5514], ["Ga", 0.6655, 0.665, 0.5516], ["Ga", 0.8335, 0.0004, 0.5512], ["Ga", 0.6669, 0.1656, 0.552], ["Ga", 0.8343, 0.5001, 0.5518], ["Ga", 0.0002, 0.833, 0.5516], ["Ga", 0.0001, 0.3327, 0.5516], ["N", 0.0, 0.5, 0.5378], ["N", 0.1667, 0.8333, 0.5378], ["N", 0.0, 0.0, 0.5378], ["N", 0.1667, 0.3333, 0.5378], ["N", 0.3333, 0.6667, 0.5378], ["N", 0.3333, 0.1667, 0.5378], ["N", 0.5, 0.5, 0.5378], ["N", 0.6667, 0.8333, 0.5378], ["N", 0.5, 0.0, 0.5378], ["N", 0.6667, 0.3333, 0.5378], ["N", 0.8333, 0.6667, 0.5378], ["N", 0.8333, 0.1667, 0.5378], ["Ga", 0.0, 0.5, 0.4954], ["Ga", 0.1667, 0.8333, 0.4954], ["Ga", 0.0, 0.0, 0.4954], ["Ga", 0.1667, 0.3333, 0.4954], ["Ga", 0.3333, 0.6667, 0.4954], ["Ga", 0.3333, 0.1667, 0.4954], ["Ga", 0.5, 0.5, 0.4954], ["Ga", 0.6667, 0.8333, 0.4954], ["Ga", 0.5, 0.0, 0.4954], ["Ga", 0.6667, 0.3333, 0.4954], ["Ga", 0.8333, 0.6667, 0.4954], ["Ga", 0.8333, 0.1667, 0.4954], ["N", 0.1667, 0.6667, 0.4815], ["N", 0.3333, 1.0, 0.4815], ["N", 0.1667, 0.1667, 0.4815], ["N", 0.3333, 0.5, 0.4815], ["N", 0.5, 0.8333, 0.4815], ["N", 0.5, 0.3333, 0.4815], ["N", 0.6667, 0.6667, 0.4815], ["N", 0.8333, 1.0, 0.4815], ["N", 0.6667, 0.1667, 0.4815], ["N", 0.8333, 0.5, 0.4815], ["N", 0.0, 0.8333, 0.4815], ["N", 1.0, 0.3333, 0.4815], ["Ga", 0.1667, 0.6667, 0.4391], ["Ga", 0.3333, 1.0, 0.4391], ["Ga", 0.1667, 0.1667, 0.4391], ["Ga", 0.3333, 0.5, 0.4391], ["Ga", 0.5, 0.8333, 0.4391], ["Ga", 0.5, 0.3333, 0.4391], ["Ga", 0.6667, 0.6667, 0.4391], ["Ga", 0.8333, 1.0, 0.4391], ["Ga", 0.6667, 0.1667, 0.4391], ["Ga", 0.8333, 0.5, 0.4391], ["Ga", 0.0, 0.8333, 0.4391], ["Ga", 1.0, 0.3333, 0.4391], ["N", 0.0, 0.5, 0.4253], ["N", 0.1667, 0.8333, 0.4253], ["N", 0.0, 0.0, 0.4253], ["N", 0.1667, 0.3333, 0.4253], ["N", 0.3333, 0.6667, 0.4253], ["N", 0.3333, 0.1667, 0.4253], ["N", 0.5, 0.5, 0.4253], ["N", 0.6667, 0.8333, 0.4253], ["N", 0.5, 0.0, 0.4253], ["N", 0.6667, 0.3333, 0.4253], ["N", 0.8333, 0.6667, 0.4253], ["N", 0.8333, 0.1667, 0.4253], ["Ga", 0.0, 0.5, 0.3829], ["Ga", 0.1667, 0.8333, 0.3829], ["Ga", 0.0, 0.0, 0.3829], ["Ga", 0.1667, 0.3333, 0.3829], ["Ga", 0.3333, 0.6667, 0.3829], ["Ga", 0.3333, 0.1667, 0.3829], ["Ga", 0.5, 0.5, 0.3829], ["Ga", 0.6667, 0.8333, 0.3829], ["Ga", 0.5, 0.0, 0.3829], ["Ga", 0.6667, 0.3333, 0.3829], ["Ga", 0.8333, 0.6667, 0.3829], ["Ga", 0.8333, 0.1667, 0.3829], ["N", 0.1667, 0.6667, 0.369], ["N", 0.3333, 1.0, 0.369], ["N", 0.1667, 0.1667, 0.369], ["N", 0.3333, 0.5, 0.369], ["N", 0.5, 0.8333, 0.369], ["N", 0.5, 0.3333, 0.369], ["N", 0.6667, 0.6667, 0.369], ["N", 0.8333, 1.0, 0.369], ["N", 0.6667, 0.1667, 0.369], ["N", 0.8333, 0.5, 0.369], ["N", 0.0, 0.8333, 0.369], ["N", 1.0, 0.3333, 0.369], ["H", 0.3333, 1.0, 0.3469], ["H", 0.1667, 0.1667, 0.3469], ["H", 0.3333, 0.5, 0.3469], ["H", 0.5, 0.8333, 0.3469], ["H", 0.6667, 0.6667, 0.3469], ["H", 0.6667, 0.1667, 0.3469], ["H", 0.8333, 0.5, 0.3469], ["H", 0.0, 0.8333, 0.3469], ["H", 1.0, 0.3333, 0.3469], ["Ga", 0.9977, 0.5031, 0.9989], ["Ga", 0.1708, 0.8389, 0.9993], ["Ga", 0.0033, 0.0044, 0.0009], ["Ga", 0.1599, 0.3349, 0.9985], ["Ga", 0.3323, 0.6721, 0.9993], ["Ga", 0.3343, 0.1727, 0.0029], ["Ga", 0.4963, 0.5008, 0.0008], ["Ga", 0.6665, 0.8356, 0.9996], ["Ga", 0.5033, 0.002, 0.9998], ["Ga", 0.668, 0.3363, 0.0003], ["Ga", 0.8294, 0.666, 0.999], ["Ga", 0.8313, 0.1663, 0.9998], ["N", 0.1637, 0.6692, 0.0134], ["N", 0.3376, 0.0039, 0.0143], ["N", 0.1659, 0.1732, 0.015], ["N", 0.3271, 0.5013, 0.0128], ["N", 0.5009, 0.835, 0.0139], ["N", 0.5029, 0.3387, 0.0147], ["N", 0.6661, 0.6693, 0.014], ["N", 0.8336, 0.0004, 0.0138], ["N", 0.6683, 0.1691, 0.0143], ["N", 0.8337, 0.504, 0.0137], ["N", 0.9987, 0.8335, 0.0125], ["N", 0.9948, 0.3355, 0.0136], ["Ga", 0.166, 0.6668, 0.0558], ["Ga", 0.3342, 0.0, 0.0563], ["Ga", 0.1663, 0.168, 0.0567], ["Ga", 0.3319, 0.4999, 0.0556], ["Ga", 0.5003, 0.8336, 0.0561], ["Ga", 0.5011, 0.3345, 0.0566], ["Ga", 0.6672, 0.6674, 0.056], ["Ga", 0.8332, 0.9999, 0.0561], ["Ga", 0.6671, 0.1669, 0.0562], ["Ga", 0.8338, 0.5007, 0.0559], ["Ga", 0.9997, 0.8329, 0.0556], ["Ga", 0.9993, 0.3337, 0.0558], ["N", 0.0, 0.5, 0.0701], ["N", 0.1667, 0.8333, 0.0701], ["N", 0.0, 0.0, 0.0701], ["N", 0.1667, 0.3333, 0.0701], ["N", 0.3333, 0.6667, 0.0701], ["N", 0.3333, 0.1667, 0.0701], ["N", 0.5, 0.5, 0.0701], ["N", 0.6667, 0.8333, 0.0701], ["N", 0.5, 0.0, 0.0701], ["N", 0.6667, 0.3333, 0.0701], ["N", 0.8333, 0.6667, 0.0701], ["N", 0.8333, 0.1667, 0.0701], ["Ga", 0.0, 0.5, 0.1126], ["Ga", 0.1667, 0.8333, 0.1126], ["Ga", 0.0, 0.0, 0.1126], ["Ga", 0.1667, 0.3333, 0.1126], ["Ga", 0.3333, 0.6667, 0.1126], ["Ga", 0.3333, 0.1667, 0.1126], ["Ga", 0.5, 0.5, 0.1126], ["Ga", 0.6667, 0.8333, 0.1126], ["Ga", 0.5, 0.0, 0.1126], ["Ga", 0.6667, 0.3333, 0.1126], ["Ga", 0.8333, 0.6667, 0.1126], ["Ga", 0.8333, 0.1667, 0.1126], ["N", 0.1667, 0.6667, 0.1264], ["N", 0.3333, 1.0, 0.1264], ["N", 0.1667, 0.1667, 0.1264], ["N", 0.3333, 0.5, 0.1264], ["N", 0.5, 0.8333, 0.1264], ["N", 0.5, 0.3333, 0.1264], ["N", 0.6667, 0.6667, 0.1264], ["N", 0.8333, 1.0, 0.1264], ["N", 0.6667, 0.1667, 0.1264], ["N", 0.8333, 0.5, 0.1264], ["N", 0.0, 0.8333, 0.1264], ["N", 1.0, 0.3333, 0.1264], ["Ga", 0.1667, 0.6667, 0.1688], ["Ga", 0.3333, 1.0, 0.1688], ["Ga", 0.1667, 0.1667, 0.1688], ["Ga", 0.3333, 0.5, 0.1688], ["Ga", 0.5, 0.8333, 0.1688], ["Ga", 0.5, 0.3333, 0.1688], ["Ga", 0.6667, 0.6667, 0.1688], ["Ga", 0.8333, 1.0, 0.1688], ["Ga", 0.6667, 0.1667, 0.1688], ["Ga", 0.8333, 0.5, 0.1688], ["Ga", 0.0, 0.8333, 0.1688], ["Ga", 1.0, 0.3333, 0.1688], ["N", 0.0, 0.5, 0.1827], ["N", 0.1667, 0.8333, 0.1827], ["N", 0.0, 0.0, 0.1827], ["N", 0.1667, 0.3333, 0.1827], ["N", 0.3333, 0.6667, 0.1827], ["N", 0.3333, 0.1667, 0.1827], ["N", 0.5, 0.5, 0.1827], ["N", 0.6667, 0.8333, 0.1827], ["N", 0.5, 0.0, 0.1827], ["N", 0.6667, 0.3333, 0.1827], ["N", 0.8333, 0.6667, 0.1827], ["N", 0.8333, 0.1667, 0.1827], ["Ga", 0.0, 0.5, 0.2251], ["Ga", 0.1667, 0.8333, 0.2251], ["Ga", 0.0, 0.0, 0.2251], ["Ga", 0.1667, 0.3333, 0.2251], ["Ga", 0.3333, 0.6667, 0.2251], ["Ga", 0.3333, 0.1667, 0.2251], ["Ga", 0.5, 0.5, 0.2251], ["Ga", 0.6667, 0.8333, 0.2251], ["Ga", 0.5, 0.0, 0.2251], ["Ga", 0.6667, 0.3333, 0.2251], ["Ga", 0.8333, 0.6667, 0.2251], ["Ga", 0.8333, 0.1667, 0.2251], ["N", 0.1667, 0.6667, 0.239], ["N", 0.3333, 1.0, 0.239], ["N", 0.1667, 0.1667, 0.239], ["N", 0.3333, 0.5, 0.239], ["N", 0.5, 0.8333, 0.239], ["N", 0.5, 0.3333, 0.239], ["N", 0.6667, 0.6667, 0.239], ["N", 0.8333, 1.0, 0.239], ["N", 0.6667, 0.1667, 0.239], ["N", 0.8333, 0.5, 0.239], ["N", 0.0, 0.8333, 0.239], ["N", 1.0, 0.3333, 0.239], ["H", 0.3333, 1.0, 0.2611], ["H", 0.1667, 0.1667, 0.2611], ["H", 0.3333, 0.5, 0.2611], ["H", 0.5, 0.8333, 0.2611], ["H", 0.6667, 0.6667, 0.2611], ["H", 0.6667, 0.1667, 0.2611], ["H", 0.8333, 0.5, 0.2611], ["H", 0.0, 0.8333, 0.2611], ["H", 1.0, 0.3333, 0.2611], ["O", 0.545, 0.6533, 0.7838], ["O", 0.1449, 0.807, 0.6477], ["Ti", 0.1383, 0.509, 0.8177], ["O", 0.2376, 0.9994, 0.8618], ["O", 0.6593, 0.4478, 0.7956], ["Ti", 0.6724, 0.1508, 0.7039], ["Ti", 0.8075, 0.3793, 0.7877], ["O", 0.9661, 0.4909, 0.8075], ["O", 0.1699, 0.4366, 0.6944], ["O", 0.1126, 0.1704, 0.804], ["Ti", 0.0653, 0.4325, 0.9295], ["O", 0.6701, 0.8398, 0.6457], ["O", 0.3855, 0.2207, 0.8231], ["O", 0.6742, 0.9937, 0.6886], ["Ti", 0.1344, 0.8266, 0.6851], ["Ti", 0.0813, 0.8521, 0.8901], ["Ga", 0.1664, 0.3097, 0.8753], ["Ti", 0.5177, 0.3156, 0.6719], ["O", 0.7689, 0.4272, 0.8519], ["O", 0.1074, 0.255, 0.7443], ["O", 0.812, 0.8317, 0.69], ["O", 0.0746, 0.1276, 0.8595], ["O", 0.2968, 0.6737, 0.8167], ["O", 0.6858, 0.4262, 0.9091], ["O", 0.1406, 0.9507, 0.8075], ["O", 0.9375, 0.8438, 0.8682], ["Ti", 0.8491, 0.4947, 0.7128], ["O", 0.847, 0.3246, 0.6983], ["Ti", 0.9807, 0.1368, 0.9394], ["O", 0.3702, 0.6581, 0.6507], ["O", 0.7891, 0.1992, 0.8608], ["O", 0.1504, 0.418, 0.7845], ["Ti", 0.694, 0.6477, 0.6749], ["O", 0.91, 0.4142, 0.9083], ["Ti", 0.5389, 0.6889, 0.7381], ["O", 0.8042, 0.6657, 0.6464], ["O", 0.1013, 0.9954, 0.9115], ["O", 0.6835, 0.3393, 0.9609], ["O", 0.0001, 0.0139, 0.6462], ["O", 0.5103, 0.8438, 0.9144], ["O", 0.536, 0.1922, 0.6948], ["Ti", 0.2221, 0.7184, 0.7388], ["O", 0.5612, 0.4766, 0.8494], ["Ti", 0.8995, 0.9833, 0.8737], ["Ti", 0.8434, 0.9859, 0.671], ["Ti", 0.664, 0.9901, 0.9313], ["O", 0.5991, 0.6107, 0.9061], ["O", 0.6392, 0.1093, 0.7406], ["O", 0.8335, 0.13, 0.9594], ["O", 0.9922, 0.1256, 0.6936], ["Ti", 0.8506, 0.5284, 0.9306], ["O", 0.1386, 0.4147, 0.8488], ["O", 0.8373, 0.0046, 0.9124], ["O", 0.5358, 0.2393, 0.8709], ["Ti", 0.6873, 0.6103, 0.778], ["O", 0.6627, 0.6262, 0.7393], ["O", 0.0085, 0.4608, 0.6473], ["O", 0.335, 0.3122, 0.6889], ["Ti", 0.4046, 0.0369, 0.8777], ["O", 0.3397, 0.3531, 0.8881], ["O", 0.4054, 0.1078, 0.9186], ["O", 0.3362, 0.1805, 0.646], ["O", 0.0403, 0.0412, 0.9613], ["Ti", 0.5166, 0.8292, 0.6661], ["Ti", 0.3507, 0.4891, 0.6856], ["Ga", 0.5704, 0.1867, 0.9395], ["Ti", 0.689, 0.0636, 0.8361], ["O", 0.8634, 0.1678, 0.6488], ["O", 0.5454, 0.0245, 0.9605], ["O", 0.7524, 0.9462, 0.8527], ["O", 0.7944, 0.6387, 0.9581], ["O", 0.8618, 0.7452, 0.785], ["O", 0.1483, 0.7754, 0.7654], ["O", 0.1059, 0.3265, 0.9594], ["Ti", 0.0475, 0.8573, 0.7758], ["O", 0.5137, 0.503, 0.6532], ["O", 0.667, 0.1382, 0.9125], ["O", 0.5067, 0.994, 0.8547], ["O", 0.9909, 0.5105, 0.9581], ["O", 0.0516, 0.2727, 0.9081], ["O", 0.633, 0.8699, 0.7453], ["Ti", 0.9965, 0.2064, 0.7848], ["O", 0.0717, 0.9615, 0.7445], ["O", 0.6678, 0.2326, 0.8116], ["O", 0.0945, 0.5346, 0.7351], ["O", 0.9819, 0.6713, 0.7022], ["Ti", 0.5807, 0.3316, 0.8303], ["O", 0.2141, 0.5706, 0.9126], ["Ti", 0.0048, 0.3312, 0.6692], ["O", 0.8106, 0.476, 0.7494], ["Ti", 0.7106, 0.0359, 0.7688], ["O", 0.1535, 0.3074, 0.6483], ["O", 0.5759, 0.9344, 0.7977], ["O", 0.6685, 0.8304, 0.9588], ["Ti", 0.3262, 0.7548, 0.9242], ["O", 0.4819, 0.9461, 0.6465], ["Ti", 0.2366, 0.0411, 0.9413], ["Ti", 0.6405, 0.6583, 0.943], ["O", 0.3611, 0.6958, 0.7555], ["O", 0.2612, 0.8526, 0.9007], ["O", 0.9662, 0.6843, 0.9108], ["Ti", 0.1914, 0.4407, 0.7434], ["O", 0.8308, 0.1067, 0.8063], ["O", 0.8828, 0.0468, 0.7588], ["O", 0.3676, 0.4973, 0.7281], ["O", 0.6855, 0.4877, 0.6927], ["Ga", 0.4487, 0.7483, 0.794], ["Ti", 0.2024, 0.1042, 0.8293], ["Ti", 0.527, 0.436, 0.8861], ["O", 0.3309, 0.1902, 0.9638], ["Ga", 0.0118, 0.0722, 0.7306], ["O", 0.6293, 0.3205, 0.6447], ["Ti", 0.1829, 0.153, 0.6684], ["Ti", 0.749, 0.3219, 0.8808], ["O", 0.8599, 0.2706, 0.7692], ["O", 0.1966, 0.8863, 0.9605], ["O", 0.2757, 0.8127, 0.7037], ["O", 0.4972, 0.5262, 0.9617], ["O", 0.1638, 0.0073, 0.6891], ["O", 0.325, 0.716, 0.9615], ["O", 0.5226, 0.6798, 0.6944]]}, "structure_after_r2scan": {"lattice_angstrom": [[9.567, 5.524, 0.0], [-9.567, 5.524, 0.0], [0.0, 0.0, 46.15]], "sites_fractional": [["Ga", 0.0018, 0.496, 0.6082], ["Ga", 0.1658, 0.8302, 0.6095], ["Ga", 0.0002, 0.9979, 0.6066], ["Ga", 0.1647, 0.3274, 0.6079], ["Ga", 0.3352, 0.6614, 0.6113], ["Ga", 0.336, 0.1663, 0.6062], ["Ga", 0.5021, 0.4991, 0.6107], ["Ga", 0.667, 0.831, 0.6048], ["Ga", 0.4977, 0.993, 0.6079], ["Ga", 0.6654, 0.331, 0.6066], ["Ga", 0.8328, 0.6651, 0.6073], ["Ga", 0.8359, 0.1652, 0.6085], ["N", 0.1701, 0.6644, 0.5959], ["N", 0.3328, 0.9967, 0.5946], ["N", 0.1676, 0.1637, 0.5933], ["N", 0.334, 0.4959, 0.5958], ["N", 0.497, 0.8263, 0.5935], ["N", 0.5004, 0.3353, 0.5934], ["N", 0.6645, 0.6622, 0.5937], ["N", 0.8338, 0.9991, 0.5933], ["N", 0.6664, 0.1621, 0.595], ["N", 0.8359, 0.4984, 0.5947], ["N", 0.0004, 0.8307, 0.5941], ["N", 0.0004, 0.3301, 0.5934], ["Ga", 0.168, 0.6666, 0.5528], ["Ga", 0.333, 0.9992, 0.552], ["Ga", 0.1668, 0.1668, 0.5514], ["Ga", 0.334, 0.5, 0.5528], ["Ga", 0.4986, 0.8318, 0.5517], ["Ga", 0.4999, 0.3346, 0.5516], ["Ga", 0.6657, 0.6651, 0.5516], ["Ga", 0.8337, 0.0006, 0.5513], ["Ga", 0.6668, 0.1656, 0.5521], ["Ga", 0.8342, 0.5001, 0.5519], ["Ga", 0.0004, 0.8331, 0.5518], ["Ga", 0.0002, 0.3329, 0.5516], ["N", 0.0, 0.5, 0.5378], ["N", 0.1667, 0.8333, 0.5378], ["N", 0.0, 0.0, 0.5378], ["N", 0.1667, 0.3333, 0.5378], ["N", 0.3333, 0.6667, 0.5378], ["N", 0.3333, 0.1667, 0.5378], ["N", 0.5, 0.5, 0.5378], ["N", 0.6667, 0.8333, 0.5378], ["N", 0.5, 0.0, 0.5378], ["N", 0.6667, 0.3333, 0.5378], ["N", 0.8333, 0.6667, 0.5378], ["N", 0.8333, 0.1667, 0.5378], ["Ga", 0.0, 0.5, 0.4954], ["Ga", 0.1667, 0.8333, 0.4954], ["Ga", 0.0, 0.0, 0.4954], ["Ga", 0.1667, 0.3333, 0.4954], ["Ga", 0.3333, 0.6667, 0.4954], ["Ga", 0.3333, 0.1667, 0.4954], ["Ga", 0.5, 0.5, 0.4954], ["Ga", 0.6667, 0.8333, 0.4954], ["Ga", 0.5, 0.0, 0.4954], ["Ga", 0.6667, 0.3333, 0.4954], ["Ga", 0.8333, 0.6667, 0.4954], ["Ga", 0.8333, 0.1667, 0.4954], ["N", 0.1667, 0.6667, 0.4815], ["N", 0.3333, 1.0, 0.4815], ["N", 0.1667, 0.1667, 0.4815], ["N", 0.3333, 0.5, 0.4815], ["N", 0.5, 0.8333, 0.4815], ["N", 0.5, 0.3333, 0.4815], ["N", 0.6667, 0.6667, 0.4815], ["N", 0.8333, 1.0, 0.4815], ["N", 0.6667, 0.1667, 0.4815], ["N", 0.8333, 0.5, 0.4815], ["N", 0.0, 0.8333, 0.4815], ["N", 1.0, 0.3333, 0.4815], ["Ga", 0.1667, 0.6667, 0.4391], ["Ga", 0.3333, 1.0, 0.4391], ["Ga", 0.1667, 0.1667, 0.4391], ["Ga", 0.3333, 0.5, 0.4391], ["Ga", 0.5, 0.8333, 0.4391], ["Ga", 0.5, 0.3333, 0.4391], ["Ga", 0.6667, 0.6667, 0.4391], ["Ga", 0.8333, 1.0, 0.4391], ["Ga", 0.6667, 0.1667, 0.4391], ["Ga", 0.8333, 0.5, 0.4391], ["Ga", 0.0, 0.8333, 0.4391], ["Ga", 1.0, 0.3333, 0.4391], ["N", 0.0, 0.5, 0.4253], ["N", 0.1667, 0.8333, 0.4253], ["N", 0.0, 0.0, 0.4253], ["N", 0.1667, 0.3333, 0.4253], ["N", 0.3333, 0.6667, 0.4253], ["N", 0.3333, 0.1667, 0.4253], ["N", 0.5, 0.5, 0.4253], ["N", 0.6667, 0.8333, 0.4253], ["N", 0.5, 0.0, 0.4253], ["N", 0.6667, 0.3333, 0.4253], ["N", 0.8333, 0.6667, 0.4253], ["N", 0.8333, 0.1667, 0.4253], ["Ga", 0.0, 0.5, 0.3829], ["Ga", 0.1667, 0.8333, 0.3829], ["Ga", 0.0, 0.0, 0.3829], ["Ga", 0.1667, 0.3333, 0.3829], ["Ga", 0.3333, 0.6667, 0.3829], ["Ga", 0.3333, 0.1667, 0.3829], ["Ga", 0.5, 0.5, 0.3829], ["Ga", 0.6667, 0.8333, 0.3829], ["Ga", 0.5, 0.0, 0.3829], ["Ga", 0.6667, 0.3333, 0.3829], ["Ga", 0.8333, 0.6667, 0.3829], ["Ga", 0.8333, 0.1667, 0.3829], ["N", 0.1667, 0.6667, 0.369], ["N", 0.3333, 1.0, 0.369], ["N", 0.1667, 0.1667, 0.369], ["N", 0.3333, 0.5, 0.369], ["N", 0.5, 0.8333, 0.369], ["N", 0.5, 0.3333, 0.369], ["N", 0.6667, 0.6667, 0.369], ["N", 0.8333, 1.0, 0.369], ["N", 0.6667, 0.1667, 0.369], ["N", 0.8333, 0.5, 0.369], ["N", 0.0, 0.8333, 0.369], ["N", 1.0, 0.3333, 0.369], ["H", 0.3333, 1.0, 0.3469], ["H", 0.1667, 0.1667, 0.3469], ["H", 0.3333, 0.5, 0.3469], ["H", 0.5, 0.8333, 0.3469], ["H", 0.6667, 0.6667, 0.3469], ["H", 0.6667, 0.1667, 0.3469], ["H", 0.8333, 0.5, 0.3469], ["H", 0.0, 0.8333, 0.3469], ["H", 1.0, 0.3333, 0.3469], ["Ga", 0.9986, 0.5032, 0.9988], ["Ga", 0.1714, 0.8393, 0.9995], ["Ga", 0.0043, 0.005, 0.0007], ["Ga", 0.1607, 0.3352, 0.9985], ["Ga", 0.333, 0.6728, 0.9991], ["Ga", 0.3353, 0.1727, 0.0028], ["Ga", 0.4971, 0.5012, 0.0007], ["Ga", 0.6675, 0.8356, 0.9995], ["Ga", 0.5042, 0.0022, 0.9997], ["Ga", 0.669, 0.3363, 0.0001], ["Ga", 0.8301, 0.6658, 0.9989], ["Ga", 0.8321, 0.1663, 0.9998], ["N", 0.1647, 0.6695, 0.0133], ["N", 0.3385, 0.0042, 0.0143], ["N", 0.1672, 0.1738, 0.0148], ["N", 0.3282, 0.5021, 0.0126], ["N", 0.5017, 0.8351, 0.0137], ["N", 0.504, 0.3392, 0.0145], ["N", 0.667, 0.6693, 0.0139], ["N", 0.8348, 0.0009, 0.0137], ["N", 0.669, 0.1692, 0.0142], ["N", 0.8346, 0.504, 0.0136], ["N", 0.9994, 0.834, 0.0125], ["N", 0.9956, 0.3357, 0.0135], ["Ga", 0.1661, 0.6668, 0.0557], ["Ga", 0.3345, 0.0001, 0.0563], ["Ga", 0.1665, 0.1682, 0.0566], ["Ga", 0.332, 0.5001, 0.0555], ["Ga", 0.5003, 0.8336, 0.0559], ["Ga", 0.5013, 0.3346, 0.0565], ["Ga", 0.6672, 0.6674, 0.056], ["Ga", 0.8333, 1.0, 0.0561], ["Ga", 0.6671, 0.1669, 0.0561], ["Ga", 0.8338, 0.5007, 0.0559], ["Ga", 0.9996, 0.8329, 0.0556], ["Ga", 0.9993, 0.3337, 0.0558], ["N", 0.0, 0.5, 0.0701], ["N", 0.1667, 0.8333, 0.0701], ["N", 0.0, 0.0, 0.0701], ["N", 0.1667, 0.3333, 0.0701], ["N", 0.3333, 0.6667, 0.0701], ["N", 0.3333, 0.1667, 0.0701], ["N", 0.5, 0.5, 0.0701], ["N", 0.6667, 0.8333, 0.0701], ["N", 0.5, 0.0, 0.0701], ["N", 0.6667, 0.3333, 0.0701], ["N", 0.8333, 0.6667, 0.0701], ["N", 0.8333, 0.1667, 0.0701], ["Ga", 0.0, 0.5, 0.1126], ["Ga", 0.1667, 0.8333, 0.1126], ["Ga", 0.0, 0.0, 0.1126], ["Ga", 0.1667, 0.3333, 0.1126], ["Ga", 0.3333, 0.6667, 0.1126], ["Ga", 0.3333, 0.1667, 0.1126], ["Ga", 0.5, 0.5, 0.1126], ["Ga", 0.6667, 0.8333, 0.1126], ["Ga", 0.5, 0.0, 0.1126], ["Ga", 0.6667, 0.3333, 0.1126], ["Ga", 0.8333, 0.6667, 0.1126], ["Ga", 0.8333, 0.1667, 0.1126], ["N", 0.1667, 0.6667, 0.1264], ["N", 0.3333, 1.0, 0.1264], ["N", 0.1667, 0.1667, 0.1264], ["N", 0.3333, 0.5, 0.1264], ["N", 0.5, 0.8333, 0.1264], ["N", 0.5, 0.3333, 0.1264], ["N", 0.6667, 0.6667, 0.1264], ["N", 0.8333, 1.0, 0.1264], ["N", 0.6667, 0.1667, 0.1264], ["N", 0.8333, 0.5, 0.1264], ["N", 0.0, 0.8333, 0.1264], ["N", 1.0, 0.3333, 0.1264], ["Ga", 0.1667, 0.6667, 0.1688], ["Ga", 0.3333, 1.0, 0.1688], ["Ga", 0.1667, 0.1667, 0.1688], ["Ga", 0.3333, 0.5, 0.1688], ["Ga", 0.5, 0.8333, 0.1688], ["Ga", 0.5, 0.3333, 0.1688], ["Ga", 0.6667, 0.6667, 0.1688], ["Ga", 0.8333, 1.0, 0.1688], ["Ga", 0.6667, 0.1667, 0.1688], ["Ga", 0.8333, 0.5, 0.1688], ["Ga", 0.0, 0.8333, 0.1688], ["Ga", 1.0, 0.3333, 0.1688], ["N", 0.0, 0.5, 0.1827], ["N", 0.1667, 0.8333, 0.1827], ["N", 0.0, 0.0, 0.1827], ["N", 0.1667, 0.3333, 0.1827], ["N", 0.3333, 0.6667, 0.1827], ["N", 0.3333, 0.1667, 0.1827], ["N", 0.5, 0.5, 0.1827], ["N", 0.6667, 0.8333, 0.1827], ["N", 0.5, 0.0, 0.1827], ["N", 0.6667, 0.3333, 0.1827], ["N", 0.8333, 0.6667, 0.1827], ["N", 0.8333, 0.1667, 0.1827], ["Ga", 0.0, 0.5, 0.2251], ["Ga", 0.1667, 0.8333, 0.2251], ["Ga", 0.0, 0.0, 0.2251], ["Ga", 0.1667, 0.3333, 0.2251], ["Ga", 0.3333, 0.6667, 0.2251], ["Ga", 0.3333, 0.1667, 0.2251], ["Ga", 0.5, 0.5, 0.2251], ["Ga", 0.6667, 0.8333, 0.2251], ["Ga", 0.5, 0.0, 0.2251], ["Ga", 0.6667, 0.3333, 0.2251], ["Ga", 0.8333, 0.6667, 0.2251], ["Ga", 0.8333, 0.1667, 0.2251], ["N", 0.1667, 0.6667, 0.239], ["N", 0.3333, 1.0, 0.239], ["N", 0.1667, 0.1667, 0.239], ["N", 0.3333, 0.5, 0.239], ["N", 0.5, 0.8333, 0.239], ["N", 0.5, 0.3333, 0.239], ["N", 0.6667, 0.6667, 0.239], ["N", 0.8333, 1.0, 0.239], ["N", 0.6667, 0.1667, 0.239], ["N", 0.8333, 0.5, 0.239], ["N", 0.0, 0.8333, 0.239], ["N", 1.0, 0.3333, 0.239], ["H", 0.3333, 1.0, 0.2611], ["H", 0.1667, 0.1667, 0.2611], ["H", 0.3333, 0.5, 0.2611], ["H", 0.5, 0.8333, 0.2611], ["H", 0.6667, 0.6667, 0.2611], ["H", 0.6667, 0.1667, 0.2611], ["H", 0.8333, 0.5, 0.2611], ["H", 0.0, 0.8333, 0.2611], ["H", 1.0, 0.3333, 0.2611], ["O", 0.5351, 0.6551, 0.7841], ["O", 0.1466, 0.818, 0.6488], ["Ti", 0.1386, 0.5107, 0.8172], ["O", 0.2393, 0.9977, 0.8615], ["O", 0.66, 0.4491, 0.7954], ["Ti", 0.6713, 0.1524, 0.7035], ["Ti", 0.8069, 0.3795, 0.7874], ["O", 0.965, 0.4896, 0.8074], ["O", 0.1661, 0.4339, 0.6939], ["O", 0.116, 0.1733, 0.8042], ["Ti", 0.0671, 0.4326, 0.9293], ["O", 0.6732, 0.8415, 0.6454], ["O", 0.3859, 0.2187, 0.8231], ["O", 0.6714, 0.9932, 0.6883], ["Ti", 0.1274, 0.8353, 0.6863], ["Ti", 0.0822, 0.8477, 0.89], ["Ga", 0.1695, 0.3118, 0.875], ["Ti", 0.5216, 0.3213, 0.6724], ["O", 0.7694, 0.4258, 0.8518], ["O", 0.1121, 0.2535, 0.7442], ["O", 0.8147, 0.8346, 0.6898], ["O", 0.0789, 0.1281, 0.86], ["O", 0.2938, 0.6778, 0.8165], ["O", 0.6862, 0.424, 0.909], ["O", 0.1386, 0.9503, 0.8073], ["O", 0.9401, 0.8448, 0.8681], ["Ti", 0.8476, 0.4959, 0.7121], ["O", 0.8467, 0.3256, 0.6975], ["Ti", 0.9833, 0.1387, 0.9396], ["O", 0.3692, 0.6551, 0.6517], ["O", 0.7932, 0.1989, 0.8607], ["O", 0.1495, 0.4206, 0.7834], ["Ti", 0.6954, 0.6517, 0.6747], ["O", 0.9101, 0.4121, 0.9084], ["Ti", 0.5391, 0.6951, 0.7391], ["O", 0.8064, 0.6669, 0.6464], ["O", 0.1028, 0.9906, 0.9115], ["O", 0.6861, 0.3377, 0.9606], ["O", 0.0016, 0.0164, 0.6463], ["O", 0.5142, 0.8411, 0.9141], ["O", 0.5344, 0.1952, 0.6953], ["Ti", 0.2139, 0.7215, 0.7401], ["O", 0.5638, 0.4767, 0.8492], ["Ti", 0.9025, 0.9837, 0.8739], ["Ti", 0.8499, 0.9903, 0.6707], ["Ti", 0.6661, 0.9895, 0.9311], ["O", 0.6031, 0.6128, 0.9058], ["O", 0.6434, 0.114, 0.74], ["O", 0.835, 0.1309, 0.9594], ["O", 0.9871, 0.1294, 0.6941], ["Ti", 0.8506, 0.5254, 0.9308], ["O", 0.1406, 0.4132, 0.8476], ["O", 0.8401, 0.005, 0.9125], ["O", 0.5381, 0.238, 0.8703], ["Ti", 0.6785, 0.6119, 0.7802], ["O", 0.6594, 0.627, 0.7414], ["O", 0.0075, 0.4625, 0.6475], ["O", 0.3407, 0.3233, 0.6885], ["Ti", 0.4065, 0.0358, 0.8774], ["O", 0.343, 0.3551, 0.888], ["O", 0.4072, 0.1051, 0.9181], ["O", 0.3379, 0.1837, 0.6463], ["O", 0.043, 0.0423, 0.9612], ["Ti", 0.5253, 0.8343, 0.6664], ["Ti", 0.3514, 0.5001, 0.684], ["Ga", 0.5708, 0.1853, 0.9395], ["Ti", 0.6926, 0.0604, 0.8365], ["O", 0.8626, 0.1682, 0.6486], ["O", 0.5457, 0.0226, 0.9603], ["O", 0.754, 0.9434, 0.8526], ["O", 0.7958, 0.6375, 0.9582], ["O", 0.8525, 0.7469, 0.7877], ["O", 0.127, 0.7582, 0.7677], ["O", 0.1083, 0.3266, 0.9592], ["Ti", 0.0368, 0.8527, 0.7769], ["O", 0.5166, 0.5081, 0.6524], ["O", 0.6682, 0.1369, 0.9124], ["O", 0.5104, 0.9929, 0.8548], ["O", 0.9914, 0.5087, 0.9581], ["O", 0.0548, 0.2736, 0.9079], ["O", 0.6365, 0.8748, 0.7457], ["Ti", 0.0025, 0.2103, 0.7846], ["O", 0.0608, 0.95, 0.7443], ["O", 0.6697, 0.2355, 0.811], ["O", 0.0942, 0.5376, 0.734], ["O", 0.9749, 0.6755, 0.702], ["Ti", 0.5814, 0.3311, 0.8303], ["O", 0.2149, 0.5689, 0.9113], ["Ti", 0.0002, 0.332, 0.6697], ["O", 0.8114, 0.4737, 0.7484], ["Ti", 0.7176, 0.0448, 0.7692], ["O", 0.1532, 0.3085, 0.6481], ["O", 0.5805, 0.9409, 0.7979], ["O", 0.6703, 0.8298, 0.9589], ["Ti", 0.3293, 0.7515, 0.9234], ["O", 0.4795, 0.9421, 0.6464], ["Ti", 0.2388, 0.0382, 0.9411], ["Ti", 0.643, 0.6581, 0.9429], ["O", 0.3632, 0.7142, 0.7556], ["O", 0.2627, 0.8504, 0.9005], ["O", 0.9668, 0.6821, 0.9108], ["Ti", 0.1867, 0.4397, 0.742], ["O", 0.835, 0.1098, 0.8064], ["O", 0.8863, 0.0496, 0.759], ["O", 0.3641, 0.5104, 0.7272], ["O", 0.6814, 0.49, 0.693], ["Ga", 0.446, 0.7578, 0.794], ["Ti", 0.2035, 0.1033, 0.8297], ["Ti", 0.5308, 0.4389, 0.8861], ["O", 0.337, 0.1871, 0.9636], ["Ga", 0.0134, 0.071, 0.7304], ["O", 0.6326, 0.3229, 0.6452], ["Ti", 0.1904, 0.1656, 0.6687], ["Ti", 0.7497, 0.3192, 0.8805], ["O", 0.8605, 0.2692, 0.7689], ["O", 0.1958, 0.8845, 0.9607], ["O", 0.2643, 0.8236, 0.7058], ["O", 0.5, 0.5246, 0.9614], ["O", 0.1596, 0.0185, 0.6905], ["O", 0.3244, 0.7123, 0.9608], ["O", 0.5279, 0.6838, 0.694]]}, "definitions": "The barrier for holes is the channel's valence edge less the insulator's, and that for electrons is the insulator's conduction edge less the channel's. By our own rule, the glass's valence edge passes over one filled level for every 20 anions, which in oxides usually puts it 0.2 to 0.7 eV under the highest, and with nitrogen can put it further. Its conduction edge passes over up to as many empty levels that are spread over fewer than ten atoms.", "run_times": ["r²SCAN and HSE06 on the channel's crystal (4 atoms): 11 s on 16 vCPUs (Intel Xeon).", "melt, quench and vibrations of the glass with PET-MAD, 6 runs (106 atoms): 951 to 2,328 s each on 4 vCPUs (AMD EPYC, Intel Xeon).", "r²SCAN relaxation of the glass in the DFT code, 6 runs (106 atoms): 289 to 1,192 s each on 16 vCPUs (AMD EPYC, Intel Xeon).", "levels of the glass in the DFT code, once with HSE06 and twice with dielectric-dependent PBE0, 6 runs (106 atoms): 273 to 682 s each on 16 vCPUs (AMD EPYC, Intel Xeon).", "melt and quench of the insulator on the channel with PET-MAD, 10 runs (289 atoms): 696 to 1,691 s each on 16 vCPUs (AMD EPYC, Intel Xeon).", "r²SCAN relaxation of the stack in the DFT code, 10 runs (379 atoms): 372 to 1,015 s each on 16 vCPUs (AMD EPYC, Intel Xeon)."]}